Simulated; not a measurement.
{"material": "YSi on CdSe(10-10)", "family": "semiconductors under one contact", "design": {"semiconductor": "CdSe", "face": "(10-10)", "contact": "YSi"}, "name": "YSi on CdSe(10-10)", "semiconductor": "CdSe", "semiconductor_face": "(10-10)", "contact": "YSi", "contact_structure": "CrB type", "contact_space_group": "Cmcm", "spin": "none, so any magnetic order is left out", "terminating_element": null, "segregated_element": null, "method": "Periodic cells of alternating semiconductor and contact, each with two interfaces and its own orientation of the contact, which takes the strain. The learned potential PET-MAD chose each cell's endings and arrangement. Our DFT code then relaxed all but the semiconductor's middle in r²SCAN (PAW, 480 eV). A barrier joins r²SCAN's Fermi level to the bulk's HSE06 band edges through the electrostatic potential in that middle, with spin–orbit coupling in the valence edge. It and the interface energy are means of the cell's two interfaces. The interface energy is against the bulk semiconductor and the strained contact, whose strain energy is the learned potential's, at the chemical potentials given, which are in the middle of any range that is left free, and against the pure element for any added atoms. That with no reservoir has each cell at the potentials that favour it least, of those that the two crystals allow. A relaxation has settled once its forces are under 0.12 eV/Å and the next step promises under 0.03 eV, or once they are under 0.35 eV/Å and two steps have gained under 0.03 eV.", "check_against_measurements": {"summary": "The calculated electron barriers were compared with 84 published values, for cleanly laid metals and a few silicides on 16 semiconductors, and their difference between two semiconductors under one contact was 0.42 eV off (root mean square), or 0.38 eV without two partly finished cases. Diamond, SiC, GaN and ZnO were then set aside, as their barriers had been 0.6 to 1.2 eV off in separate checks of changing the contact, and on the other eleven it was 0.30 eV off, against 0.58 eV for predicting none, with barriers that were 0.16 eV too low on average, and nearly 0.4 eV on ZnS, ZnTe and CdTe. The difference between two contacts on one III–V crystal was worse than predicting none, and so was that between two nitrides or other such compounds on Si or Ge. On Ge, counting a later comparison, six of the seven contacts that were calculated under 0.35 eV measure 0.49 to 0.60. The ordered alloys, InAs, GaSb, AlSb, AlP, BP, BAs, BeTe, CdSe, the polar faces of CdS, compound contacts on any of these but Si and Ge, hole barriers, interface energies and the effect of changing the face are unchecked.", "properties": {"electron barrier": {"bar": "missed, with an error in a change of 0.42 eV, against a bar of 0.40 and 1.50 for predicting no change, once two partly finished cases are counted", "least_change_taken_as_resolved": "0.45 eV"}}, "failed": {"a barrier's change between two contacts on one III–V crystal": "an error in a change of 0.22 eV, against a bar of 0.40 and 0.17 for predicting no change", "a barrier's change between two nitrides or other such compounds on Si or Ge": "an error in a change of 0.36 eV, against a bar of 0.40 and 0.26 for predicting no change"}}, "notes": ["every interface is clean and at 0 K; the search lets the outer 3 to 4 Å of each crystal mix, which for a reactive metal can take up most or all of the contact, as that may be only 11 Å thick", "the search is short and can miss the lowest arrangement, and the barriers have no image lowering or band bending", "the k-mesh is shifted to leave out the zone's centre, so states at a band's very edge aren't sampled; a negative barrier means that the Fermi level lies in the band, and its size is rough", "VASP supplied the band edges' small steps from the k-mesh to the true extrema, and the spin–orbit shift"], "caution": "Some of these results are doubtful; see the notes after them.", "electron_barrier_eV": -0.45, "hole_barrier_eV": 1.87, "hse06_band_gap_eV": 1.41, "interface_energy_J_per_m2": -1.75, "interface_energy_with_no_reservoir_J_per_m2": -0.08, "values_are": "means over the cells", "cells_without_a_result": 0, "barrier_standard_error_eV": 0.22, "barrier_standard_error_is": "from the difference between a cell's two interfaces", "chemical_potentials_against_the_elements_eV": {"Cd": -0.76, "Se": -0.76, "Y": -0.92, "Si": -0.92}, "cells": [{"contact_face": "(010)", "contact_strains_percent": [-0.7, -5.8], "area_angstrom2": 61.6, "formula": "Cd25Se31Si16Y25", "electron_barrier_eV": -0.45, "hole_barrier_eV": 1.87, "interface_energy_J_per_m2": -1.75, "rough_electron_barriers_at_the_semiconductors_upper_and_lower_faces_from_the_field_in_its_middle_eV": [-0.23, -0.68], "depth_of_the_deepest_atom_whose_bonding_differs_from_the_bulks_angstrom": 3.5, "k_mesh": [4, 4, 1], "largest_force_eV_per_angstrom": 0.062, "relaxation_settled": true, "thickest_mixed_layer_angstrom": 2.9, "contact_atoms": 41, "contact_atoms_over_3.6_angstrom_from_the_semiconductors": 24, "structure_from_the_learned_potential": {"lattice_angstrom": [[4.346, 7.089, 0.0], [-4.346, 7.089, 0.0], [-3.798, -0.293, 40.846]], "species": ["Si", "Si", "Si", "Si", "Y", "Y", "Y", "Y", "Y", "Y", "Y", "Y", "Se", "Se", "Se", "Se", "Cd", "Se", "Cd", "Y", "Se", "Cd", "Se", "Cd", "Cd", "Se", "Cd", "Se", "Cd", "Se", "Cd", "Se", "Cd", "Se", "Cd", "Se", "Cd", "Se", "Cd", "Se", "Cd", "Se", "Cd", "Se", "Cd", "Se", "Cd", "Se", "Cd", "Se", "Cd", "Se", "Cd", "Se", "Cd", "Se", "Se", "Cd", "Se", "Cd", "Cd", "Cd", "Se", "Se", "Cd", "Y", "Y", "Y", "Y", "Se", "Se", "Se", "Se", "Y", "Y", "Y", "Y", "Si", "Si", "Si", "Si", "Si", "Si", "Si", "Si", "Y", "Y", "Y", "Y", "Y", "Y", "Y", "Y", "Si", "Si", "Si", "Si"], "cartesian_positions_angstrom": [[-2.027, 6.016, -16.59], [1.229, 4.245, -16.583], [0.143, 9.563, -16.573], [3.403, 7.787, -16.567], [-2.573, 8.675, -15.938], [0.69, 6.902, -15.924], [-1.488, 3.353, -15.925], [-0.398, 12.221, -15.913], [-2.018, 6.042, -13.675], [1.23, 4.238, -13.651], [0.146, 9.538, -13.559], [3.37, 7.792, -13.434], [-2.594, 8.677, -13.035], [-1.454, 3.424, -13.019], [0.639, 6.852, -13.0], [-0.379, 12.199, -12.989], [1.446, 9.506, -10.508], [3.414, 7.725, -10.405], [-1.283, 8.778, -10.449], [-0.262, 12.131, -10.13], [-2.376, 4.42, -8.408], [-2.222, 7.239, -8.486], [2.135, 4.396, -8.276], [2.208, 7.096, -7.972], [-0.123, 3.546, -6.879], [0.074, 0.913, -6.861], [-0.062, 10.555, -6.826], [-0.023, 7.907, -6.912], [0.0, 14.177, -4.391], [0.0, 11.513, -4.391], [0.0, 7.088, -4.391], [0.0, 4.424, -4.391], [-2.173, 10.633, -3.136], [-2.173, 7.968, -3.136], [2.173, 10.633, -3.136], [2.173, 7.968, -3.136], [-2.173, 7.088, -0.627], [-2.173, 4.424, -0.627], [2.173, 7.088, -0.627], [2.173, 4.424, -0.627], [0.0, 10.633, 0.627], [0.0, 7.968, 0.627], [0.0, 3.544, 0.627], [0.0, 0.879, 0.627], [0.0, 7.088, 3.136], [0.0, 4.424, 3.136], [0.0, 14.177, 3.136], [0.0, 11.513, 3.136], [2.173, 10.633, 4.391], [2.173, 7.968, 4.391], [-2.173, 10.633, 4.391], [-2.173, 7.968, 4.391], [2.255, 7.044, 6.854], [2.162, 4.398, 6.932], [-2.21, 7.022, 6.826], [-2.186, 4.365, 6.982], [-0.002, 7.868, 8.008], [-0.042, 10.502, 8.096], [0.032, 0.855, 8.17], [0.012, 3.54, 8.238], [-3.694, 6.874, 10.584], [-0.843, 7.837, 10.547], [0.213, 4.644, 10.731], [-0.313, 10.733, 10.85], [1.952, 7.096, 10.948], [-1.469, 5.77, 12.784], [1.911, 3.979, 12.796], [0.68, 9.234, 13.005], [3.923, 7.497, 13.404], [-0.951, 3.124, 13.986], [-2.006, 8.432, 14.042], [1.183, 6.507, 14.079], [0.179, 11.923, 14.111], [1.784, 11.048, 16.424], [-0.406, 7.49, 16.433], [0.702, 2.206, 16.44], [2.853, 5.701, 16.456], [2.323, 8.38, 17.308], [-3.114, 6.62, 17.328], [-0.93, 10.148, 17.351], [0.138, 4.843, 17.361], [-1.485, 5.729, 18.884], [0.697, 9.266, 18.876], [1.778, 3.951, 18.876], [3.95, 7.5, 18.862], [0.151, 11.927, 19.594], [-2.024, 8.383, 19.601], [-0.941, 3.064, 19.597], [1.237, 6.611, 19.597], [-1.479, 5.727, 21.906], [0.691, 9.266, 21.901], [1.778, 3.951, 21.901], [3.953, 7.498, 21.895], [0.15, 11.928, 22.659], [-2.026, 8.384, 22.674], [-0.937, 3.069, 22.666], [1.237, 6.609, 22.666]]}, "structure_relaxed_in_r2scan": {"lattice_angstrom": [[4.346, 7.089, 0.0], [-4.346, 7.089, 0.0], [-3.8, -0.289, 40.818]], "species": ["Si", "Si", "Si", "Si", "Y", "Y", "Y", "Y", "Y", "Y", "Y", "Y", "Se", "Se", "Se", "Se", "Cd", "Se", "Cd", "Y", "Se", "Cd", "Se", "Cd", "Cd", "Se", "Cd", "Se", "Cd", "Se", "Cd", "Se", "Cd", "Se", "Cd", "Se", "Cd", "Se", "Cd", "Se", "Cd", "Se", "Cd", "Se", "Cd", "Se", "Cd", "Se", "Cd", "Se", "Cd", "Se", "Cd", "Se", "Cd", "Se", "Se", "Cd", "Se", "Cd", "Cd", "Cd", "Se", "Se", "Cd", "Y", "Y", "Y", "Y", "Se", "Se", "Se", "Se", "Y", "Y", "Y", "Y", "Si", "Si", "Si", "Si", "Si", "Si", "Si", "Si", "Y", "Y", "Y", "Y", "Y", "Y", "Y", "Y", "Si", "Si", "Si", "Si"], "cartesian_positions_angstrom": [[-2.032, 6.018, -16.584], [1.226, 4.244, -16.578], [0.14, 9.562, -16.558], [3.397, 7.791, -16.529], [-2.57, 8.675, -15.934], [0.682, 6.904, -15.924], [-1.5, 3.362, -15.928], [-0.402, 12.222, -15.908], [-2.012, 6.041, -13.656], [1.221, 4.25, -13.647], [0.149, 9.541, -13.591], [3.364, 7.779, -13.466], [-2.602, 8.682, -13.03], [-1.437, 3.408, -13.024], [0.64, 6.865, -12.979], [-0.385, 12.189, -12.974], [1.455, 9.503, -10.56], [3.41, 7.734, -10.37], [-1.301, 8.78, -10.501], [-0.269, 12.148, -10.131], [-2.382, 4.394, -8.398], [-2.21, 7.206, -8.532], [2.134, 4.414, -8.257], [2.223, 7.107, -7.943], [-0.131, 3.552, -6.914], [0.108, 0.921, -6.837], [-0.066, 10.554, -6.842], [-0.033, 7.901, -6.903], [0.0, 14.177, -4.391], [0.0, 11.513, -4.391], [0.0, 7.088, -4.391], [0.0, 4.424, -4.391], [-2.173, 10.633, -3.136], [-2.173, 7.968, -3.136], [2.173, 10.633, -3.136], [2.173, 7.968, -3.136], [-2.173, 7.088, -0.627], [-2.173, 4.424, -0.627], [2.173, 7.088, -0.627], [2.173, 4.424, -0.627], [0.0, 10.633, 0.627], [0.0, 7.968, 0.627], [0.0, 3.544, 0.627], [0.0, 0.879, 0.627], [0.0, 7.088, 3.136], [0.0, 4.424, 3.136], [0.0, 14.177, 3.136], [0.0, 11.513, 3.136], [2.173, 10.633, 4.391], [2.173, 7.968, 4.391], [-2.173, 10.633, 4.391], [-2.173, 7.968, 4.391], [2.261, 7.026, 6.869], [2.158, 4.377, 6.919], [-2.236, 7.004, 6.848], [-2.195, 4.344, 6.97], [-0.004, 7.855, 7.955], [-0.053, 10.48, 8.139], [0.018, 0.829, 8.207], [0.003, 3.533, 8.268], [-3.666, 6.75, 10.628], [-0.785, 7.733, 10.534], [0.221, 4.655, 10.707], [-0.204, 10.829, 10.822], [2.041, 7.174, 10.927], [-1.482, 5.788, 12.782], [1.946, 4.046, 12.754], [0.666, 9.244, 12.95], [3.916, 7.506, 13.41], [-0.964, 3.153, 13.974], [-2.012, 8.475, 14.003], [1.16, 6.518, 14.079], [0.168, 11.921, 14.125], [1.782, 11.056, 16.444], [-0.412, 7.497, 16.448], [0.691, 2.217, 16.443], [2.841, 5.708, 16.479], [2.311, 8.388, 17.316], [-3.112, 6.627, 17.325], [-0.941, 10.156, 17.35], [0.132, 4.848, 17.365], [-1.492, 5.735, 18.893], [0.686, 9.271, 18.885], [1.771, 3.958, 18.887], [3.944, 7.508, 18.87], [0.147, 11.936, 19.567], [-2.032, 8.39, 19.576], [-0.952, 3.072, 19.574], [1.228, 6.618, 19.58], [-1.488, 5.728, 21.906], [0.686, 9.272, 21.905], [1.772, 3.96, 21.903], [3.945, 7.504, 21.895], [0.142, 11.935, 22.624], [-2.027, 8.385, 22.641], [-0.939, 3.072, 22.64], [1.22, 6.616, 22.646]]}}], "notes_on_the_results": {"notes": ["in cell 1 the two interfaces together are rich in the semiconductor's anions, as the search could choose among a face's endings and add atoms; a real contact with fewer to draw on could have another barrier", "at electron barriers under 0.16 eV the Fermi level is inside r²SCAN's own conduction band, whose electrons may hold the barrier up", "in its cell the two crystals have mixed, so the interface isn't abrupt: the barrier there is that of the mixed layer found, and not of the contact's own crystal and face, and the interface energy includes the heat of that reaction, as far as this thin cell and short search let it go", "the search could add or remove atoms at the chemical potentials given, as if from a reservoir, and the interface energy includes what that gained; had the two crystals been their only source, with pure elements left over, the same cells would give −0.08 J/m², or less if those elements reacted in turn", "the calculated gap is 0.2 to 0.4 eV narrower than the measured one"]}, "run_times": ["structure search with the learned potential PET-MAD, 2 runs (92 to 97 atoms): 565 to 626 s each on 16 vCPUs (AMD EPYC).", "r²SCAN relaxation in our DFT code (97 atoms): 95 s on 16 vCPUs (AMD EPYC).", "r²SCAN single point in our DFT code (97 atoms): 516 s on 16 vCPUs (AMD EPYC)."]}